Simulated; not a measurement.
{"formula": "Ta2V3Cu", "space_group": "P6_3/mmc", "property": "optical response and colour of a metal", "method": {"name": "r²SCAN", "program": "dft", "known_error": "In our tests on 21 metals, its reflectance near 633 nm missed the measured one by 4 percentage points in the median, but by 19 to 28 in copper, TiN and AuAl₂, and in an earlier test by 38 in VN."}, "notes": ["The spectrum is that of independent particles, without local fields or spin–orbit coupling. The free electrons' damping isn't calculated, but taken as 0.1 eV. The transitions between bands are smeared by 0.1 eV, and their lifetimes, which would smooth peaks and dips, are left out.", "A reflectance is a flat surface's at normal incidence, and the colour is that of its mirror reflection in daylight. They and ε are means over polarisations. The film is free-standing and has that mean ε, and the sunlight is AM1.5G. The sphere is far smaller than the wavelength, and a value for a range is a mean over photon energy.", "The lowest plasmon is taken as the first energy at which ε₁ rises through zero with an ε₂ under 2, or under 5 if that zero is sharp. The strongest peak of energy loss can lie far higher. Over 8 eV ε₁ often grazes zero, so the plasmon can be many eV wide, and another zero could have counted. Its energy hasn't been tested against measurement."], "structure": {"cell": {"a": 4.919, "c": 8.331}, "sites": [["Ta", "4f", "1/3", "2/3", 0.0586], ["V", "6h", 0.8263, 0.6526, 0.25], ["Cu", "2a", 0, 0, 0]], "relaxed_in": "r²SCAN", "starting_structure": "a calculated one from the Materials Project"}, "values": {"unscreened_plasma_energy_of_free_electrons_eV": 2.93, "least_unscreened_plasma_energy_over_polarisations_eV": 2.88, "polarisation_of_plasmon_and_onset": "none, as they are those of the mean ε", "lowest_plasmon_eV": 19.66, "interband_onset_eV": null, "reflectance_percent": {"450 nm": 54, "550 nm": 58, "633 nm": 56, "650 nm": 57}, "permittivity_at_633_nm": {"ε1": -0.08, "ε2": 23}, "interband_ε2": {"0.5 eV": 130, "0.75 eV": 69, "1 eV": 57, "1.25 eV": 42, "1.5 eV": 29, "2 eV": 23, "3 eV": 18, "5 eV": 13}, "plasmonic_quality_−ε1/ε2_at_633_nm": 0.0, "colour_CIELAB": {"L*": 80, "a*": -3, "b*": 3, "C*": 4}, "sunlight_absorbed_by_an_opaque_piece_percent": 37, "daylight_through_a_10_nm_film_percent": 17, "width_of_hyperbolic_range_eV": 0.0, "absorption_of_a_small_sphere_in_water_um2_per_um3": {"400 to 700 nm": 12, "700 to 1350 nm": 4.0}, "mean_interband_ε2_from_800_to_2500_nm": 60}, "ground_state": {"method": "r²SCAN", "program": "dft", "energy_above_hull_meV_per_atom": 58, "magnetic_order": "none"}, "notes_on_the_results": {"notes": ["The free electrons' plasma energy is 2.93 eV (2.9 across c and 3.0 along c). The mean ε₁ first rises through zero at 0.20 eV, but with an ε₂ of 300 that is too damped to count as a plasmon. The lowest zero that is sharp, or has little loss, is the plasmon at 19.66 eV.", "The mean ε₂ of the transitions between bands is already over 1 at 0.3 eV, the lowest energy that is looked at, so no onset is given. A clear window, in which it stays under 1 just above the plasmon, is looked for only where the plasmon lies under 5 eV.", "The absorption of a small sphere of it in water has no strong, clear peak between 0.5 and 5 eV, but rises to 42 μm² per μm³ by 5 eV. The sphere's plasmon needs ε₁ near −3.5 and a small ε₂.", "From 3.92 eV to 4.76 eV, ε₁ is negative for one polarisation and positive for another, and that is the widest of several such stretches. But to count as hyperbolic it has to be larger in size than ε₂ in both, and no such range is 0.05 eV wide. Within that stretch it comes nearest at 4.28 eV, where ε is −4.0 + 15i across c and 1.3 + 12i along c."]}, "run_times": {"this_property": ["r²SCAN single point with independent-particle optics (12 atoms, 486 k-points, 190 bands, k·p interpolation between the k-points): 92 s on 4 vCPUs (AMD EPYC)."]}}